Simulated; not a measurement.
{"formula": "LaIr2Sb2", "space_group": "P4/nmm", "property": "magnetic ordering temperature, exchange couplings and magnons", "method": {"name": "r²SCAN linear response, with a classical Monte Carlo", "program": "The DFT code and UppASD 6.0.2"}, "notes": ["The spins are turned slightly, with all the electrons free to relax, and the energy is mapped on E = −Σ J e·e over pairs of unit vectors, so a positive J favours parallel spins.", "The Curie–Weiss temperature is much rougher than an ordering temperature, and can have the wrong sign where couplings compete.", "A coupling's neighbours are the number of such pairs that an atom of its first site has, on average.", "An element's sites are numbered as they come in the structure.", "The values leave out spin–orbit coupling.", "The remaining notes are on the crystal's structure and ground state.", "The magnetic orders were compared without spin–orbit coupling, which is strong on Ir, and can change which is lowest.", "r²SCAN can give a metal moments that are too large, or that the real one lacks, and can choose the wrong order."], "caution": "Some of these results are doubtful; see the notes after them.", "structure": {"origin_choice": 2, "cell": {"a": 4.577, "c": 10.459}, "sites": [["La", "2c", 0.25, 0.25, 0.2467], ["Ir", "2a", 0.75, 0.25, 0], ["Ir", "2c", 0.25, 0.25, 0.6207], ["Sb", "2b", 0.75, 0.25, 0.5], ["Sb", "2c", 0.25, 0.25, 0.8684]], "relaxed_in": "r²SCAN", "starting_structure": "a calculated one, made by putting other elements into a structure from the Materials Project or the Crystallography Open Database and relaxing it with the learned potential PET-OMat"}, "values": {"curie_temperature_K": 161, "mean_field_temperature_K": 258, "curie_weiss_temperature_K": 258, "model_keeps_the_order": true, "magnon_bandwidth_meV": 563, "mean_spins_with_what_they_induce_μB": {"Ir1": 0.37}, "chief_couplings": [{"pair": "Ir1–Ir1", "distance_Å": 3.24, "neighbours": 4, "J_meV": 12.6}, {"pair": "Ir1–Ir1", "distance_Å": 4.58, "neighbours": 4, "J_meV": -1.8}, {"pair": "Ir1–Ir1", "distance_Å": 6.47, "neighbours": 4, "J_meV": 5.8}, {"pair": "Ir1–Ir1", "distance_Å": 7.24, "neighbours": 8, "J_meV": -0.7}, {"pair": "Ir1–Ir1", "distance_Å": 9.71, "neighbours": 4, "J_meV": 1.9}, {"pair": "Ir1–Ir1", "distance_Å": 12.72, "neighbours": 8, "J_meV": 0.02}, {"pair": "Ir1–Ir1", "distance_Å": 12.72, "neighbours": 8, "J_meV": -0.01}]}, "ground_state": {"method": "r²SCAN", "program": "dft", "energy_above_hull_meV_per_atom": 21, "magnetic_order": "ferromagnetic", "kind_of_order_is_decided_in_this_method": false}, "notes_on_the_results": {"notes": ["In this calculation it is a metal.", "All of one atom's couplings add up to: Ir1 +66.8 meV. The model fades them out between 12 and 24 Å, and each sum is of the faded ones, though the chief couplings are given whole.", "In the model this order is stable against every small turn, so no spiral, canting or other order lies lower.", "In one direction its order has next to no stiffness, since its layers or chains are hardly coupled or since couplings cancel, and a lone layer or chain of such spins never quite orders. So the Monte Carlo's figure is only an estimate: the temperature at which the order spreads across the finite sample that was simulated, or across one of its layers. Whether and where the real crystal orders would depend on its anisotropy and on quantum fluctuations, which are left out.", "The magnons are from linear spin-wave theory without anisotropy, and the stiffness D of ħω = Dq² is 668 meV Å², the geometric mean of three principal values that run from 58 to 2300. That is an exchange stiffness A of 0.90 pJ/m. But the long waves depend too much on distant couplings for that to be given as a value. The higher magnons would be broadened by the electrons' spin flips. The model holds these small moments at a fixed size, so its magnons may be far off.", "The response is on a k-mesh of 432 points, with a smearing of 0.1 eV.", "Moments this small change their size as they turn, which the model leaves out, so the temperatures may be wrong by a factor of two or more.", "A metal's distant couplings converge slowly. In our test on 142 metals of up to 16 atoms, by the force theorem, a k-mesh 1.5 times as fine, with the couplings faded out by 36 Å, changed the mean-field temperature by a median 1%. It changed those stiffnesses and magnon speeds that we would give as values by a median 3%, and one in ten by over 14%, and it reversed the order's stability against small turns in 9 of the metals.", "The remaining notes are on the crystal's structure and ground state.", "The magnetic order is undecided, since the lowest states are too close to rank with confidence."]}, "run_times": {"this_property": ["r²SCAN single point (10 atoms, 72 k-points, spin-polarised, light settings): 10 s on 4 vCPUs (AMD EPYC).", "r²SCAN single point with exchange couplings (10 atoms, 432 k-points, spin-polarised): 9.8 min on 8 vCPUs (Intel Xeon).", "UppASD, classical Heisenberg Monte Carlo temperature scan with the model's ground state and spin waves (2 spins and 540 couplings per cell, supercells of some thousands of spins): 5.6 min on 2 vCPUs (AMD EPYC).", "Together these used 90 vCPU-minutes."]}}